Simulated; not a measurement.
{"step": "RuO(OH)* → RuO2* + H*", "face": "Ru(10-15)", "about": "Part of a network of reactions for the thermal atomic layer deposition of Ru on itself. The slab was cut from the crystal at rev-vdW-DF2's lattice (a = 2.711, c = 4.276 Å), and is 7.2 Å thick, with its lowest 50% of atoms held. It has narrow (0001) terraces, between steps of both close-packed sorts. In rev-vdW-DF2's tests of this slab with Cl, CO and an adatom, a finer k-mesh than the energies' moved an energy of adsorption by up to 0.01 eV (0.6%), a wider cell (where the site was the same) by 0.01 eV (0.6%), and more held layers by 0.13 eV (7.0%), where the percentages are of those energies' mean size.", "method": "Plane-wave PAW DFT in our DFT code. rev-vdW-DF2 made the structures and vibrations, from starts that learned potentials proposed, and r²SCAN+rVV10, optB88-vdW and RPBE are single points on those structures. optB88-vdW is close kin to rev-vdW-DF2, so their agreement shows little, and RPBE has no dispersion, so it binds large fragments too weakly. A star marks what is adsorbed. Each fragment is alone in its cell on a clean face, where a film that grows is crowded and rough. Energies are electronic, with no zero-point energy unless they say so. The slab is Ru80, with its lowest 40 atoms held, in a cell of 1.35 nm² by 22.5 Å, with a dipole correction. Its k-mesh is 2×2 shifted for structures and 3×3 for energies, which are extrapolated from a Gaussian smearing of 0.2 eV. Each energy had a search for lower electronic states. rev-vdW-DF2's also tested for a magnet, and the other methods have spin only where it found one. Wavenumbers are with the slab held still, so by the reduced mass the stretch of a bond to one of its atoms is too low, by up to about half where that atom is much the lighter. Reactants and products are each at their lowest found, and apart, from runs that aren't among those timed here. Atoms count as bonded within 1.22 times the sum of their covalent radii plus 0.1 Å, and hollows of different stacking aren't told apart.", "search": "The learned potential PET-MAD began 18 scans and 40 guesses with the bonds half made, and refined the lowest, which it also tried at 24 other places. Another learned potential climbed from 32 copies of the lowest tops. DFT tried 3 of the lowest paths, and a lower one may exist. Moves between sites and conformers are taken to be faster than the step. One calculator jumped between all these structures, which is the likely cause of any warning on its trajectory's energy.", "known_errors": ["Against 15 barriers of small molecules on Ru, Rh, Ir and NiAl, derived from measurements (three are those of functionals that match molecular beams, one of them RPBE), the mean absolute error was 0.41 eV (46% of the mean size) in rev-vdW-DF2, 0.50 (55%) in r²SCAN+rVV10, 0.35 (39%) in optB88-vdW and 0.16 (18%) in RPBE. On average rev-vdW-DF2 put the 7 from the gas 0.56 eV (77%) too low, the 5 splittings on the surface 0.29 eV (31%) too low and the 3 recombinations 0.28 eV (22%) too high. In rev-vdW-DF2, 29 differences between them of over 0.2 eV (0.87 on average) were 58% off, and 86% had the right sign. So rev-vdW-DF2 missed our pass mark (0.2 eV and 25%, with differences under 50% off and 85% right in sign). RPBE met it. Trends between faces are barely tested. No measured case had a halogen, a precursor or a large ligand, or was on Mo or a silicide.", "In all 26 whole reactions that were checked against tabulated enthalpies (of metal halides, carbonyls and RuO₄), all four methods put the way from the gaseous precursor to the film too far uphill, by a mean 1.6 to 1.9 eV a molecule (47% to 57% of the mean size). Their spread doesn't show this error, and how it's shared among the steps is unknown.", "A random 162 steps were searched again on PET-MAD alone, about three times as hard and from another seed. In rev-vdW-DF2 its top was over 0.1 eV lower (about 14% of a typical barrier) in 24, and that much higher in 11. Only 10 of the lower ones were converged saddles that lead to the products, and those were at most 0.5 eV lower.", "As a test of the program alone, VASP made r²SCAN+rVV10 single points on the same structures for 1099 steps of smaller fragments without spin. Its barriers differed from our DFT code's by a mean 0.004 eV (0.6% of their mean size), and by at most 0.03."], "outcome": "The top is a saddle that was converged on DFT's forces, with a negative curvature along its mode. DFT relaxations from its two sides gave the structures before and after it. Those could stop at 0.05 eV/Å, so either may be a shelf and no true minimum.", "top_above_the_reactants_eV": {"rev-vdW-DF2": 0.78, "r²SCAN+rVV10": 0.88, "optB88-vdW": 0.83, "RPBE": 0.85, "range": "0.10 eV, 12% of their mean size (0.10 eV without RPBE)"}, "reaction_energy_eV": {"rev-vdW-DF2": -0.27, "r²SCAN+rVV10": -0.28, "optB88-vdW": -0.27, "RPBE": -0.26, "range": "0.02 eV, 7% of their mean size (0.01 eV without RPBE)", "signs": "agree"}, "rates": {"about": "By transition-state theory, at kT/h over the highest in free energy of the top and the two sides, with no tunnelling, diffusion or count of equivalent paths. Where two fragments meet, a constant is per site, and is to be multiplied by both coverages. The adsorbate's atoms vibrate harmonically on a rigid slab, with imaginary modes and those under 50 cm⁻¹ raised to that, which understates the entropy of what is loosely bound.", "°C": [200, 300, 400], "forward": {"rev-vdW-DF2_zero_point_change_to_the_top_eV": -0.2, "rev-vdW-DF2_prefactor_over_the_top_at_300_°C_per_s": "6.8e+12", "log10_rate_constant_per_s": {"rev-vdW-DF2": [6.7, 7.8, 8.6], "r²SCAN+rVV10": [5.6, 6.9, 7.8], "optB88-vdW": [6.1, 7.4, 8.2], "RPBE": [5.9, 7.2, 8.1], "range": [1.1, 0.9, 0.8], "range_without_RPBE": [1.1, 0.9, 0.8]}}, "backward": {"rev-vdW-DF2_zero_point_change_to_the_top_eV": -0.08, "rev-vdW-DF2_prefactor_over_the_top_at_300_°C_per_s": "7.6e+12", "log10_rate_constant_per_s": {"rev-vdW-DF2": [2.5, 4.4, 5.7], "r²SCAN+rVV10": [1.4, 3.5, 4.9], "optB88-vdW": [2.0, 4.0, 5.4], "RPBE": [1.9, 3.9, 5.3], "range": [1.1, 0.9, 0.8], "range_without_RPBE": [1.1, 0.9, 0.8]}}}, "in_rev-vdW-DF2": {"apart": {"RuO(OH)*": "Ru to 5 Ru; O to 1 Ru; O to 2 Ru", "RuO2*": "Ru to 5 Ru; O to 2 Ru; O to 1 Ru", "H*": "H to 2 Ru"}, "along_the_path": {"before": {"eV_against_the_top_on_the_structures_mesh": -0.78, "parting_O2–H3_Å": 0.98, "bonded": "Ru to 5 Ru; O to 1 Ru; O to 2 Ru"}, "top": {"eV_against_the_top_on_the_structures_mesh": 0.0, "parting_O2–H3_Å": 1.39, "bonded": "Ru to 5 Ru; O to 1 Ru; H to 1 Ru; O to 2 Ru"}, "after": {"eV_against_the_top_on_the_structures_mesh": -1.04, "parting_O2–H3_Å": 3.34, "bonded": "Ru to 5 Ru; O to 1 Ru; H to 3 Ru; O to 2 Ru"}}, "at_the_top": {"bonds_to_the_slab_Å": {"Ru1–Ru(s)": [2.53, 2.54, 2.59, 2.63, 2.75], "O2–Ru(s)": [2.09], "H3–Ru(s)": [1.96], "O4–Ru(s)": [2.04, 2.06]}, "own_bonds_Å": {"Ru1–O2": 1.91, "Ru1–O4": 1.97}, "bader_charge_e": -0.97, "bader_charges_e": {"Ru1": 0.61, "O2": -0.85, "H3": 0.12, "O4": -0.86}, "work_function_eV": {"clean": 4.87, "with_it": 5.12}, "d_band_centre_of_the_bonded_atoms_when_clean_eV": -1.46, "largest_move_of_a_slab_atom_Å": 0.1, "wavenumbers_cm-1": "1340i 130 133 174 205 298 315 360 478 551 591 836", "structure_Å": "Ru1 0.00 0.00 0.65; O2 -1.73 -0.56 1.23; H3 -2.32 -1.75 0.81; O4 1.77 0.28 1.46; Ru(s) -0.27 1.44 -1.48; Ru(s) 0.02 -1.36 -1.50; Ru(s) -2.38 -0.17 -0.71; Ru(s) 1.96 1.60 -0.07; Ru(s) 2.19 -1.02 -0.09; Ru(s) -2.09 -2.93 -0.73"}}, "run_times": ["a search for a fragment's poses with the learned potential PET-MAD (84 atoms): 497 s on 16 vCPUs (AMD EPYC).", "a search for a step's saddles with the learned potential PET-MAD (84 atoms): 1,091 s on 16 vCPUs (AMD EPYC).", "rev-vdW-DF2 search for a saddle and its ends in our DFT code, with the learned potential PET-MAD choosing the steps, 2 runs (84 atoms): 531 to 1,245 s each on 16 vCPUs (AMD EPYC, Intel Xeon).", "rev-vdW-DF2 relaxation of a slab in our DFT code (80 atoms): 45 s on 16 vCPUs (AMD EPYC).", "rev-vdW-DF2 single point on a slab in our DFT code, with a search for lower electronic states, 3 runs (80 to 84 atoms): 29 to 953 s each on 16 vCPUs (AMD EPYC, Intel Xeon).", "r²SCAN+rVV10 single point on a slab in our DFT code, with a search for lower electronic states, 2 runs (80 to 84 atoms): 156 to 240 s each on 16 vCPUs (AMD EPYC, Intel Xeon).", "optB88-vdW single point on a slab in our DFT code, with a search for lower electronic states, 2 runs (80 to 84 atoms): 53 to 54 s each on 16 vCPUs (AMD EPYC).", "RPBE single point on a slab in our DFT code, with a search for lower electronic states, 2 runs (80 to 84 atoms): 37 to 41 s each on 16 vCPUs (AMD EPYC).", "searches for saddles and their ends with a learned potential, and not DFT (84 atoms): 15 s on one shared H100.", "rev-vdW-DF2 force constants of an adsorbate by finite differences in our DFT code (84 atoms): 501 s on 16 vCPUs (AMD EPYC)."]}